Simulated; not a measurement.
{"material": "β-Al₀.₅Ga₁.₅O₃/β-AlGaO₃ on β-AlGaO₃(010)", "family": "junctions of β-Ga₂O₃'s alloys", "design": {"substrate": "beta-AlGaO3", "face": "010", "first": "beta-Al0.5Ga1.5O3", "second": "beta-AlGaO3"}, "junction": "β-Al₀.₅Ga₁.₅O₃/β-AlGaO₃ on β-AlGaO₃(010)", "structure": "β-gallia", "substrate": "β-AlGaO₃", "face": "(010)", "method": {"program": "dft", "version": "0.2.0 for most permittivities and relaxations of superlattices", "settings": "PAW at 520 eV. Each layer is relaxed in r²SCAN as a strained bulk crystal. Its band edges are those of a dielectric-dependent hybrid, which is PBE0 with its share of exact exchange set once to the inverse of the layer's electronic permittivity in r²SCAN. r²SCAN adds the shifts from a finer k-mesh and from spin–orbit coupling. The potentials at the atoms of an r²SCAN superlattice line up the two layers, whose middles are held while the interfaces relax, and the barriers are the mean of its two interfaces'."}, "check_against_measurements": {"summary": "The barrier for electrons was compared with 10 measured junctions of β-(Al,Ga)₂O₃ on β-Ga₂O₃ (Bhuiyan et al., 2020, 2021 and 2023; Wakabayashi et al., 2018), each a valence offset from photoemission plus measured gaps, with up to 52% Al, which was rounded to eighths. Its mean error was 0.07 eV in a value and 0.12 eV in a change between two junctions, but nine of the ten come from one laboratory and are uncertain by 0.15 to 0.2 eV, and four are on (100), which isn't offered here since its calculated value depends by up to 0.2 eV on where the alloy's cell is cut. The barrier for holes, on which the type of alignment rests, failed its check, and the face's effect, alloys with In or more Al, other substrates and the gaps are unchecked.", "properties": {"barrier for electrons": {"bar": "met", "least_change_taken_as_resolved": "0.2 eV"}}, "failed": {"barrier for holes": "an error in a change of 0.133 eV, against a bar of 0.06 and 0.125 for predicting no change"}}, "warnings": "An alloy is one small ordered cell, the interfaces are undoped, and the atoms don't vibrate. Whether a layer could be grown, or would relax its strain, separate or take another structure, is untested.", "definitions": "The barrier for electrons is the second layer's conduction edge less the first's, and that for holes is the first's valence edge less the second's. Of the four methods, the last is the result, and the only one that the check against measurements speaks of. The substrate only sets the lattice in the plane. Strain is positive under tension, against a lattice that in an alloy is interpolated linearly between calculated ones.", "barriers_from_the_first_layer_into_the_second_eV": {"r²SCAN": {"electrons": 0.592, "holes": -0.074}, "HSE06": {"electrons": 0.574, "holes": -0.038}, "dielectric-dependent hybrid": {"electrons": 0.645, "holes": 0.087}, "that hybrid with spin–orbit coupling": {"electrons": 0.645, "holes": 0.087}}, "calculated_alignment": "between straddling and staggered, as one barrier is under 0.1 eV", "layers": [{"material": "β-Al₀.₅Ga₁.₅O₃", "is_an_ordered_model_of_an_alloy": true, "strains_along_the_cell_vectors_in_the_plane_percent": [-0.82, -0.91], "principal_strains_in_the_plane_percent": [-0.95, -0.8], "strain_along_the_growth_percent": 0.15, "mean_bonds_A": {"Al–O": 1.932, "Ga–O": 1.98, "Ga–O in tetrahedra": 1.836}, "electronic_permittivity_r2scan": 3.54, "share_of_exact_exchange": 0.283, "orbitals_of_the_edges_r2scan": {"valence": {"O 2p": 0.984, "Ga 3d": 0.011}, "conduction": {"O 2s": 0.312, "O 2p": 0.046, "Al 3s": 0.074, "Ga 4s": 0.558, "Ga 4p": 0.009}}, "gap_eV": {"r²SCAN": 3.468, "HSE06": 4.603, "dielectric-dependent hybrid": 5.672, "that hybrid with spin–orbit coupling": 5.673}, "structure_before_relaxing_A": {"symbols": ["O", "O", "O", "O", "O", "O", "O", "O", "O", "O", "O", "O", "Al", "Al", "Ga", "Ga", "Ga", "Ga", "Ga", "Ga"], "cell": [[5.714, 0.0, 0.0], [-2.896094, 11.677226, 0.0], [0.0, 0.0, 3.022947]], "positions": [[0.150684, 1.926742, 0.0], [2.715958, 2.02016, 0.0], [0.032035, 5.791904, 0.0], [2.78587, 5.885322, 0.0], [0.101948, 9.657066, 0.0], [2.667221, 9.750483, 0.0], [4.233918, 0.046709, 1.511473], [1.549995, 3.818453, 1.511473], [4.115268, 3.911871, 1.511473], [-1.297363, 7.765355, 1.511473], [1.267911, 7.858773, 1.511473], [-1.416012, 11.630517, 1.511473], [2.935132, 3.970257, 0.0], [-0.117226, 7.706969, 0.0], [1.330821, 1.868356, 1.511473], [1.487085, 9.80887, 1.511473], [4.281982, 1.05095, 0.0], [-1.464076, 10.626275, 0.0], [-0.016029, 4.787663, 1.511473], [2.833934, 6.889563, 1.511473]]}, "structure_after_relaxing_A": {"symbols": ["O", "O", "O", "O", "O", "O", "O", "O", "O", "O", "O", "O", "Al", "Al", "Ga", "Ga", "Ga", "Ga", "Ga", "Ga"], "cell": [[5.714, 0.0, 0.0], [-2.896094, 11.677226, 0.0], [0.0, 0.0, 3.011574]], "positions": [[0.141655, 1.972984, 0.0], [2.731404, 2.087976, -0.0], [0.015727, 5.841386, 0.0], [2.802178, 5.835839, -0.0], [0.086501, 9.58925, 0.0], [2.676251, 9.704242, -0.0], [4.236172, 0.029031, 1.505787], [1.586833, 3.864313, 1.505787], [4.076518, 3.940643, 1.505787], [-1.258612, 7.736582, 1.505787], [1.231073, 7.812913, 1.505787], [-1.418266, 11.648195, 1.505787], [2.931462, 4.000214, -0.0], [-0.113557, 7.677012, 0.0], [1.345091, 1.894466, 1.505787], [1.472814, 9.78276, 1.505787], [4.276281, 1.070862, 0.0], [-1.458375, 10.606364, -0.0], [-0.025019, 4.798119, 1.505787], [2.842924, 6.879107, 1.505787]]}}, {"material": "β-AlGaO₃", "is_an_ordered_model_of_an_alloy": true, "strains_along_the_cell_vectors_in_the_plane_percent": [0.0, 0.0], "principal_strains_in_the_plane_percent": [-0.0, 0.0], "strain_along_the_growth_percent": -0.76, "mean_bonds_A": {"Al–O": 1.927, "Ga–O in tetrahedra": 1.84}, "electronic_permittivity_r2scan": 3.34, "share_of_exact_exchange": 0.3, "orbitals_of_the_edges_r2scan": {"valence": {"O 2p": 0.981, "Ga 4p": 0.007}, "conduction": {"O 2s": 0.31, "O 2p": 0.059, "Al 3s": 0.195, "Ga 4s": 0.426, "Ga 4p": 0.009}}, "gap_eV": {"r²SCAN": 3.986, "HSE06": 5.139, "dielectric-dependent hybrid": 6.405, "that hybrid with spin–orbit coupling": 6.405}, "structure_before_relaxing_A": {"symbols": ["O", "O", "O", "O", "O", "O", "O", "O", "O", "O", "O", "O", "Al", "Al", "Al", "Al", "Ga", "Ga", "Ga", "Ga"], "cell": [[5.714, 0.0, 0.0], [-2.896094, 11.677226, 0.0], [0.0, 0.0, 2.974]], "positions": [[0.150684, 1.926742, 0.0], [2.715958, 2.02016, 0.0], [0.032035, 5.791904, 0.0], [2.78587, 5.885322, 0.0], [0.101948, 9.657066, 0.0], [2.667221, 9.750483, 0.0], [4.233918, 0.046709, 1.487], [1.549995, 3.818453, 1.487], [4.115268, 3.911871, 1.487], [-1.297363, 7.765355, 1.487], [1.267911, 7.858773, 1.487], [-1.416012, 11.630517, 1.487], [2.935132, 3.970257, 0.0], [-0.117226, 7.706969, 0.0], [1.330821, 1.868356, 1.487], [1.487085, 9.80887, 1.487], [4.281982, 1.05095, 0.0], [-1.464076, 10.626275, 0.0], [-0.016029, 4.787663, 1.487], [2.833934, 6.889563, 1.487]]}, "structure_after_relaxing_A": {"symbols": ["O", "O", "O", "O", "O", "O", "O", "O", "O", "O", "O", "O", "Al", "Al", "Al", "Al", "Ga", "Ga", "Ga", "Ga"], "cell": [[5.714, 0.0, 0.0], [-2.896094, 11.677226, 0.0], [0.0, 0.0, 2.9515]], "positions": [[0.190541, 1.925384, -0.0], [2.701539, 2.04599, 0.0], [0.028913, 5.857295, -0.0], [2.788993, 5.81993, 0.0], [0.116366, 9.631236, -0.0], [2.627364, 9.751842, -0.0], [4.23704, -0.018682, 1.47575], [1.564414, 3.792623, 1.47575], [4.075411, 3.913229, 1.47575], [-1.257506, 7.763997, 1.47575], [1.253492, 7.884603, 1.47575], [-1.419134, 11.695908, 1.47575], [2.910021, 3.966906, -0.0], [-0.092116, 7.71032, 0.0], [1.355932, 1.871707, 1.47575], [1.461974, 9.805519, 1.47575], [4.291152, 1.06268, 0.0], [-1.473246, 10.614546, -0.0], [-0.025199, 4.775933, 1.47575], [2.843104, 6.901293, 1.47575]]}}], "superlattice": {"thicknesses_A": {"β-Al₀.₅Ga₁.₅O₃": 10.5, "β-AlGaO₃": 10.3}, "atoms_held": [2, 5, 9, 12, 16, 19, 22, 25, 29, 32, 36, 39, 44, 47, 50, 53, 58, 61, 64, 67, 71, 74, 78, 81, 85, 88, 93, 96, 100, 103, 107, 110, 113, 116, 121, 124, 127, 130, 135, 138], "structure_before_relaxing_A": {"symbols": ["O", "O", "O", "O", "O", "O", "O", "O", "O", "O", "O", "O", "O", "O", "O", "O", "O", "O", "O", "O", "O", "O", "O", "O", "O", "O", "O", "O", "O", "O", "O", "O", "O", "O", "O", "O", "O", "O", "O", "O", "O", "O", "Al", "Al", "Al", "Al", "Al", "Al", "Al", "Ga", "Ga", "Ga", "Ga", "Ga", "Ga", "Ga", "Ga", "Ga", "Ga", "Ga", "Ga", "Ga", "Ga", "Ga", "Ga", "Ga", "Ga", "Ga", "Ga", "Ga", "O", "O", "O", "O", "O", "O", "O", "O", "O", "O", "O", "O", "O", "O", "O", "O", "O", "O", "O", "O", "O", "O", "O", "O", "O", "O", "O", "O", "O", "O", "O", "O", "O", "O", "O", "O", "O", "O", "O", "O", "O", "O", "Al", "Al", "Al", "Al", "Al", "Al", "Al", "Al", "Al", "Al", "Al", "Al", "Al", "Al", "Ga", "Ga", "Ga", "Ga", "Ga", "Ga", "Ga", "Ga", "Ga", "Ga", "Ga", "Ga", "Ga", "Ga"], "cell": [[5.714, 0.0, 0.0], [-2.896094, 11.677226, 0.0], [0.0, 0.0, 20.870759]], "positions": [[0.141655, 1.972984, 0.0], [0.141655, 1.972984, 3.011574], [0.141655, 1.972984, 6.023148], [0.141655, 1.972984, 9.034722], [2.731404, 2.087976, 3.011574], [2.731404, 2.087976, 6.023148], [2.731404, 2.087976, 9.034722], [0.015727, 5.841386, 0.0], [0.015727, 5.841386, 3.011574], [0.015727, 5.841386, 6.023148], [0.015727, 5.841386, 9.034722], [2.802178, 5.835839, 3.011574], [2.802178, 5.835839, 6.023148], [2.802178, 5.835839, 9.034722], [0.086501, 9.58925, 0.0], [0.086501, 9.58925, 3.011574], [0.086501, 9.58925, 6.023148], [0.086501, 9.58925, 9.034722], [2.676251, 9.704242, 3.011574], [2.676251, 9.704242, 6.023148], [2.676251, 9.704242, 9.034722], [4.236172, 0.029031, 1.505787], [4.236172, 0.029031, 4.517361], [4.236172, 0.029031, 7.528935], [1.586833, 3.864313, 1.505787], [1.586833, 3.864313, 4.517361], [1.586833, 3.864313, 7.528935], [1.586833, 3.864313, 10.540509], [4.076518, 3.940643, 1.505787], [4.076518, 3.940643, 4.517361], [4.076518, 3.940643, 7.528935], [-1.258612, 7.736582, 1.505787], [-1.258612, 7.736582, 4.517361], [-1.258612, 7.736582, 7.528935], [-1.258612, 7.736582, 10.540509], [1.231073, 7.812913, 1.505787], [1.231073, 7.812913, 4.517361], [1.231073, 7.812913, 7.528935], [-1.418266, 11.648195, 1.505787], [-1.418266, 11.648195, 4.517361], [-1.418266, 11.648195, 7.528935], [-1.418266, 11.648195, 10.540509], [2.931462, 4.000214, 0.0], [2.931462, 4.000214, 3.011574], [2.931462, 4.000214, 6.023148], [2.931462, 4.000214, 9.034722], [-0.113557, 7.677012, 3.011574], [-0.113557, 7.677012, 6.023148], [-0.113557, 7.677012, 9.034722], [1.345091, 1.894466, 1.505787], [1.345091, 1.894466, 4.517361], [1.345091, 1.894466, 7.528935], [1.472814, 9.78276, 1.505787], [1.472814, 9.78276, 4.517361], [1.472814, 9.78276, 7.528935], [1.472814, 9.78276, 10.540509], [4.276281, 1.070862, 0.0], [4.276281, 1.070862, 3.011574], [4.276281, 1.070862, 6.023148], [4.276281, 1.070862, 9.034722], [-1.458375, 10.606364, 3.011574], [-1.458375, 10.606364, 6.023148], [-1.458375, 10.606364, 9.034722], [-0.025019, 4.798119, 1.505787], [-0.025019, 4.798119, 4.517361], [-0.025019, 4.798119, 7.528935], [2.842924, 6.879107, 1.505787], [2.842924, 6.879107, 4.517361], [2.842924, 6.879107, 7.528935], [2.842924, 6.879107, 10.540509], [0.190541, 1.925384, 12.016259], [0.190541, 1.925384, 14.967759], [0.190541, 1.925384, 17.919259], [2.701539, 2.04599, 12.016259], [2.701539, 2.04599, 14.967759], [2.701539, 2.04599, 17.919259], [2.701539, 2.04599, 0.0], [0.028913, 5.857295, 12.016259], [0.028913, 5.857295, 14.967759], [0.028913, 5.857295, 17.919259], [2.788993, 5.81993, 12.016259], [2.788993, 5.81993, 14.967759], [2.788993, 5.81993, 17.919259], [2.788993, 5.81993, 0.0], [0.116366, 9.631236, 12.016259], [0.116366, 9.631236, 14.967759], [0.116366, 9.631236, 17.919259], [2.627364, 9.751842, 12.016259], [2.627364, 9.751842, 14.967759], [2.627364, 9.751842, 17.919259], [2.627364, 9.751842, 0.0], [1.340946, 11.658544, 10.540509], [1.340946, 11.658544, 13.492009], [1.340946, 11.658544, 16.443509], [1.340946, 11.658544, 19.395009], [1.564414, 3.792623, 13.492009], [1.564414, 3.792623, 16.443509], [1.564414, 3.792623, 19.395009], [4.075411, 3.913229, 10.540509], [4.075411, 3.913229, 13.492009], [4.075411, 3.913229, 16.443509], [4.075411, 3.913229, 19.395009], [-1.257506, 7.763997, 13.492009], [-1.257506, 7.763997, 16.443509], [-1.257506, 7.763997, 19.395009], [1.253492, 7.884603, 10.540509], [1.253492, 7.884603, 13.492009], [1.253492, 7.884603, 16.443509], [1.253492, 7.884603, 19.395009], [1.47696, 0.018682, 13.492009], [1.47696, 0.018682, 16.443509], [1.47696, 0.018682, 19.395009], [2.910021, 3.966906, 12.016259], [2.910021, 3.966906, 14.967759], [2.910021, 3.966906, 17.919259], [-0.092116, 7.71032, 12.016259], [-0.092116, 7.71032, 14.967759], [-0.092116, 7.71032, 17.919259], [-0.092116, 7.71032, 0.0], [1.355932, 1.871707, 10.540509], [1.355932, 1.871707, 13.492009], [1.355932, 1.871707, 16.443509], [1.355932, 1.871707, 19.395009], [1.461974, 9.805519, 13.492009], [1.461974, 9.805519, 16.443509], [1.461974, 9.805519, 19.395009], [4.291152, 1.06268, 12.016259], [4.291152, 1.06268, 14.967759], [4.291152, 1.06268, 17.919259], [-1.473246, 10.614546, 12.016259], [-1.473246, 10.614546, 14.967759], [-1.473246, 10.614546, 17.919259], [-1.473246, 10.614546, 0.0], [-0.025199, 4.775933, 10.540509], [-0.025199, 4.775933, 13.492009], [-0.025199, 4.775933, 16.443509], [-0.025199, 4.775933, 19.395009], [2.843104, 6.901293, 13.492009], [2.843104, 6.901293, 16.443509], [2.843104, 6.901293, 19.395009]]}, "structure_after_relaxing_A": {"symbols": ["O", "O", "O", "O", "O", "O", "O", "O", "O", "O", "O", "O", "O", "O", "O", "O", "O", "O", "O", "O", "O", "O", "O", "O", "O", "O", "O", "O", "O", "O", "O", "O", "O", "O", "O", "O", "O", "O", "O", "O", "O", "O", "Al", "Al", "Al", "Al", "Al", "Al", "Al", "Ga", "Ga", "Ga", "Ga", "Ga", "Ga", "Ga", "Ga", "Ga", "Ga", "Ga", "Ga", "Ga", "Ga", "Ga", "Ga", "Ga", "Ga", "Ga", "Ga", "Ga", "O", "O", "O", "O", "O", "O", "O", "O", "O", "O", "O", "O", "O", "O", "O", "O", "O", "O", "O", "O", "O", "O", "O", "O", "O", "O", "O", "O", "O", "O", "O", "O", "O", "O", "O", "O", "O", "O", "O", "O", "O", "O", "Al", "Al", "Al", "Al", "Al", "Al", "Al", "Al", "Al", "Al", "Al", "Al", "Al", "Al", "Ga", "Ga", "Ga", "Ga", "Ga", "Ga", "Ga", "Ga", "Ga", "Ga", "Ga", "Ga", "Ga", "Ga"], "cell": [[5.714, 0.0, 0.0], [-2.896094, 11.677226, 0.0], [0.0, 0.0, 20.870759]], "positions": [[0.165368, 1.946853, -0.050904], [0.14149, 1.974251, 3.006751], [0.141655, 1.972984, 6.023148], [0.178406, 1.957725, 9.091474], [2.726737, 2.085425, 3.010322], [2.731404, 2.087976, 6.023148], [2.715728, 2.075176, 9.074509], [0.021903, 5.849893, 0.019099], [0.01615, 5.845612, 3.013585], [0.015727, 5.841386, 6.023148], [0.017122, 5.843232, 9.025878], [2.801601, 5.831595, 3.013682], [2.802178, 5.835839, 6.023148], [2.796497, 5.824814, 9.023276], [0.102129, 9.612007, -0.032557], [0.09066, 9.592025, 3.010362], [0.086501, 9.58925, 6.023148], [0.089955, 9.601132, 9.028403], [2.675848, 9.703101, 3.006413], [2.676251, 9.704242, 6.023148], [2.689907, 9.714371, 9.033721], [4.238958, 0.038025, 1.51005], [4.236172, 0.029031, 4.517361], [4.245942, 0.043102, 7.534299], [1.582256, 3.852022, 1.505143], [1.586833, 3.864313, 4.517361], [1.584217, 3.857415, 7.530705], [1.56918, 3.806523, 10.527682], [4.077457, 3.925628, 1.511712], [4.076518, 3.940643, 4.517361], [4.07798, 3.924638, 7.529352], [-1.259887, 7.751356, 1.511738], [-1.258612, 7.736582, 4.517361], [-1.259315, 7.735712, 7.523753], [-1.259767, 7.751853, 10.519236], [1.235022, 7.825236, 1.504921], [1.231073, 7.812913, 4.517361], [1.232183, 7.817717, 7.528382], [-1.422354, 11.639694, 1.510047], [-1.418266, 11.648195, 4.517361], [-1.412022, 11.654996, 7.521029], [-1.416103, 11.701014, 10.522271], [2.919521, 3.982321, 0.017202], [2.928752, 3.992142, 3.014794], [2.931462, 4.000214, 6.023148], [2.921408, 3.984662, 9.028203], [-0.110869, 7.685295, 3.01454], [-0.113557, 7.677012, 6.023148], [-0.109704, 7.687171, 9.022596], [1.33317, 1.880816, 1.48961], [1.345091, 1.894466, 4.517361], [1.337397, 1.891628, 7.542577], [1.48393, 9.796742, 1.489196], [1.472814, 9.78276, 4.517361], [1.476358, 9.794095, 7.533783], [1.488407, 9.800603, 10.541964], [4.282125, 1.066611, -0.005115], [4.274082, 1.074974, 3.015156], [4.276281, 1.070862, 6.023148], [4.289711, 1.094452, 9.036583], [-1.456875, 10.602889, 3.015238], [-1.458375, 10.606364, 6.023148], [-1.44908, 10.630754, 9.037324], [-0.027622, 4.794934, 1.515405], [-0.025019, 4.798119, 4.517361], [-0.028373, 4.795668, 7.525061], [2.844991, 6.882505, 1.515372], [2.842924, 6.879107, 4.517361], [2.841267, 6.881583, 7.525832], [2.84654, 6.88247, 10.516016], [0.201847, 1.933105, 12.017198], [0.190541, 1.925384, 14.967759], [0.189992, 1.924414, 17.912902], [2.704531, 2.056585, 12.010808], [2.701539, 2.04599, 14.967759], [2.703865, 2.048189, 17.91799], [2.715706, 2.066802, -0.032419], [0.024023, 5.847601, 12.004812], [0.028913, 5.857295, 14.967759], [0.028406, 5.853471, 17.921739], [2.78982, 5.821297, 12.007026], [2.788993, 5.81993, 14.967759], [2.789124, 5.823771, 17.921619], [2.794978, 5.827386, 0.019112], [0.101271, 9.619034, 12.054769], [0.116366, 9.631236, 14.967759], [0.113414, 9.629313, 17.917977], [2.664435, 9.740399, 12.072096], [2.627364, 9.751842, 14.967759], [2.627403, 9.753103, 17.913208], [2.65223, 9.730544, -0.051017], [1.341668, 11.709851, 10.521392], [1.344014, 11.664006, 13.484689], [1.340946, 11.658544, 16.443509], [1.33695, 11.650756, 19.398649], [1.565448, 3.796868, 13.491695], [1.564414, 3.792623, 16.443509], [1.566588, 3.803487, 19.393736], [4.073711, 3.928749, 10.519506], [4.074971, 3.912936, 13.48667], [4.075411, 3.913229, 16.443509], [4.073565, 3.927658, 19.401421], [-1.255882, 7.748407, 13.491435], [-1.257506, 7.763997, 16.443509], [-1.256139, 7.74939, 19.401507], [1.237621, 7.828076, 10.524446], [1.252188, 7.878461, 13.493264], [1.253492, 7.884603, 16.443509], [1.250577, 7.873865, 19.393842], [1.484866, 0.031193, 13.496997], [1.47696, 0.018682, 16.443509], [1.480198, 0.027264, 19.398826], [2.913202, 3.976393, 12.004879], [2.910021, 3.966906, 14.967759], [2.911843, 3.974907, 17.922215], [-0.101276, 7.696147, 12.009156], [-0.092116, 7.71032, 14.967759], [-0.094021, 7.702508, 17.922415], [-0.102793, 7.694109, 0.017205], [1.368068, 1.890389, 10.543784], [1.359147, 1.881536, 13.496825], [1.355932, 1.871707, 16.443509], [1.363279, 1.88459, 19.378128], [1.457713, 9.802247, 13.506024], [1.461974, 9.805519, 16.443509], [1.45364, 9.793072, 19.378287], [4.298522, 1.084433, 12.018699], [4.291152, 1.06268, 14.967759], [4.29174, 1.060181, 17.922112], [-1.457931, 10.636318, 12.017733], [-1.473246, 10.614546, 14.967759], [-1.474443, 10.61813, 17.922252], [-1.464742, 10.610998, -0.005117], [-0.0223, 4.779797, 10.516547], [-0.02619, 4.778371, 13.488576], [-0.025199, 4.775933, 16.443509], [-0.023756, 4.779529, 19.404852], [2.840389, 6.898345, 13.487725], [2.843104, 6.901293, 16.443509], [2.841042, 6.897841, 19.404838]]}}, "run_times": ["r²SCAN relaxation of a strained layer in the DFT code, 2 runs (20 atoms): 23 to 106 s each on 16 vCPUs (AMD EPYC, Intel Xeon).", "r²SCAN bands and permittivity of a strained layer in the DFT code, 2 runs (20 atoms): 112 to 113 s each on 16 vCPUs (Intel Xeon).", "r²SCAN, HSE06, dielectric-dependent hybrid and spin–orbit levels of a strained layer in the DFT code, 2 runs (20 atoms): 43 to 93 s each on 16 vCPUs (AMD EPYC, Intel Xeon).", "r²SCAN relaxation of the superlattice (140 atoms): 159 s on 16 vCPUs (Intel Xeon)."]}